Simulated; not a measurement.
{"formula": "Fe2NiAl4", "space_group": "I4/mmm", "property": "plasma frequency and Fermi velocity", "method": {"name": "r²SCAN", "program": "The DFT code and BoltzTraP2 26.3.1", "known_error": "In our tests on 28 metals, its plasma frequencies missed the measured ones by 13% in the median and were mostly too high, most of all in the magnets Fe and FeSn, at 1.7 and 2.6 times the measured."}, "notes": ["BoltzTraP2 interpolated the bands from 2265 irreducible k-points. The sums over the Fermi surface are at 300 K, without spin–orbit coupling. The plasma frequency is Drude's, unscreened. All electrons are taken to have one mean free path λ, which isn't calculated. Correlations that make electrons heavier are left out.", "These are the figures of the magnetic order that is given, and can change much with that order.", "The remaining notes are on the crystal's structure and ground state.", "r²SCAN puts the magnetic metals Cr, Fe and Co too low in energy beside many of their compounds, so one that has been made can seem unstable, most of all where that element is among its competing phases.", "r²SCAN can give a metal moments that are too large, or that the real one lacks, and can choose the wrong order."], "values": {"plasma_frequency_eV": 1.87, "rms_fermi_velocity_1e5_m_per_s": 2.62, "resistivity_times_mean_free_path_1e-16_ohm_m2": 45.6, "lowest_plasma_frequency_eV": 1.75, "highest_plasma_frequency_eV": 2.09, "resistivity_times_mean_free_path_along_best_axis_1e-16_ohm_m2": 35.4, "resistivity_times_mean_free_path_along_worst_axis_1e-16_ohm_m2": 53.3}, "structure": {"cell": {"a": 5.767, "c": 5.691}, "sites": [["Fe", "4c", 0, 0.5, 0], ["Ni", "2a", 0, 0, 0], ["Al", "8f", 0.25, 0.25, 0.25]], "relaxed_in": "r²SCAN", "starting_structure": "a calculated one from the Alexandria database"}, "ground_state": {"method": "r²SCAN", "program": "dft", "energy_above_hull_meV_per_atom": 77, "magnetic_order": "antiferromagnetic"}, "notes_on_the_results": {"notes": ["The plasma frequency is 1.75 eV in the ab plane and 2.09 along c, with a root mean square of 1.87. On their own k-mesh, these sums have 0.26 states per eV and atom at the Fermi level.", "The resistivity times λ is 53.3 × 10⁻¹⁶ Ω m² in the ab plane and 35.4 along c, with a harmonic mean of 45.6."]}, "run_times": {"this_property": ["r²SCAN single point with band energies, 10 runs (7 atoms, 864 k-points, spin-polarised): from 13 s (bands at 500 k-points) to 49 s (bands at 755 k-points) on 16 vCPUs, summing to 3.3 min.", "BoltzTraP2, band interpolation and Boltzmann transport, 4 runs (7 atoms, 14 bands): from 6 s (136 irreducible k-points) to 28 s (2,265 irreducible k-points) on 4 vCPUs (Intel Xeon), summing to 50 s.", "Together these used 57 vCPU-minutes."]}}